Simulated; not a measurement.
{"material": "Dy on O-terminated diamond(111)", "family": "contacts to diamond", "design": {"semiconductor": "diamond", "face": "(111)", "contact": "Dy", "termination": "O"}, "name": "Dy on O-terminated diamond(111)", "semiconductor": "diamond", "semiconductor_face": "(111)", "contact": "Dy", "contact_structure": "hcp", "contact_space_group": "P6_3/mmc", "spin": "none, so any magnetic order is left out", "terminating_element": "O", "segregated_element": null, "method": "Periodic cells of alternating semiconductor and contact, each with two interfaces and its own orientation of the contact, which takes the strain. The learned potential PET-MAD chose each cell's endings and arrangement. Our DFT code then relaxed all but the semiconductor's middle in r²SCAN (PAW, 480 eV). That build's own runs of the bulk crystals set its energies and levels against tables of the crystals' lattices, energies of formation and HSE06 band edges. Those tables and the comparison with measurements were made beforehand, with older builds of our DFT code. A barrier joins r²SCAN's Fermi level to the bulk's HSE06 band edges through the electrostatic potential in that middle, with spin–orbit coupling in the valence edge. It and the interface energy are means of the cell's two interfaces. The interface energy is against the bulk semiconductor and the strained contact, whose strain energy is r²SCAN's, at the chemical potentials given, which are in the middle of any range that is left free, and against the pure element for any added atoms. What any stress in that crystal adds to their difference is taken out. The comparison with measurements doesn't test that strain energy. The interface energy with no reservoir has each cell at the potentials that favour it least, of those that the two crystals allow. A relaxation has settled once its forces are under 0.12 eV/Å and the next step promises under 0.03 eV, or once they are under 0.35 eV/Å and two steps have gained under 0.03 eV.", "check_against_measurements": {"summary": "This method failed its comparison with measurements on such contacts. Against published hole barriers of 38 contacts on bare or terminated diamond, it was 0.62 eV off (root mean square), and 0.31 eV too high on average. The difference between two contacts or terminations was 0.66 eV off, which ties with the 0.67 eV of predicting none. Compounds and interface energies are unchecked. That comparison came before terminated faces were made to keep their order, and a rerun of most of those cases was no better. The calculated gap is 5.30 eV, against a measured 5.47 (as quoted by Baumann and Nemanich, Journal of Applied Physics 83, 2072, 1998). So these values are this method's, and aren't known to be a real contact's.", "properties": {}}, "notes": ["the interface energy includes the added atoms' binding, against their own gas or crystal, so it can be negative", "the 4f electrons of Dy are held in the core, as for a trivalent atom", "every interface is clean and at 0 K; the search lets the outer 3 to 4 Å of each crystal mix, which for a reactive metal can take up most or all of the contact, as that may be only 11 Å thick", "the search is short and can miss the lowest arrangement, and the barriers have no image lowering or band bending", "the k-mesh is shifted to leave out the zone's centre, so states at a band's very edge aren't sampled; a negative barrier means that the Fermi level lies in the band, and its size is rough", "VASP supplied the band edges' small steps from the k-mesh to the true extrema, and the spin–orbit shift", "the learned potential was given Y in place of Dy", "each face has one terminating atom for each of its outer atoms, and the search favoured arrangements that keep that layer on it under the contact"], "electron_barrier_eV": 4.29, "hole_barrier_eV": 1.01, "hse06_band_gap_eV": 5.3, "interface_energy_J_per_m2": -6.5, "interface_energy_with_no_reservoir_J_per_m2": -6.5, "values_are": "means over the cells", "cells_without_a_result": 0, "barrier_standard_error_eV": 0.37, "barrier_standard_error_is": "from the 0.52 eV by which such a contact's cells usually scatter", "chemical_potentials_against_the_elements_eV": {"C": 0.0, "Dy": 0.0}, "cells": [{"contact_face": "(0001)", "contact_strains_percent": [4.0, 4.0], "area_angstrom2": 49.4, "formula": "C198Dy24O18", "electron_barrier_eV": 4.31, "hole_barrier_eV": 0.98, "interface_energy_J_per_m2": -6.52, "k_mesh": [4, 4, 1], "largest_force_eV_per_angstrom": 0.227, "relaxation_settled": true, "thickest_mixed_layer_angstrom": 0.0, "contact_atoms": 24, "contact_atoms_over_3.6_angstrom_from_the_semiconductors": 16, "structure_from_the_learned_potential": {"lattice_angstrom": [[7.553, 0.0, 0.0], [-3.777, 6.541, 0.0], [-0.623, -0.356, 41.699]], "species": ["Dy", "Dy", "Dy", "Dy", "Dy", "Dy", "Dy", "Dy", "O", "O", "O", "O", "O", "O", "O", "O", "O", "C", "C", "C", "C", "C", "C", "C", "C", "C", "C", "C", "C", "C", "C", "C", "C", "C", "C", "C", "C", "C", "C", "C", "C", "C", "C", "C", "C", "C", "C", "C", "C", "C", "C", "C", "C", "C", "C", "C", "C", "C", "C", "C", "C", "C", "C", "C", "C", "C", "C", "C", "C", "C", "C", "C", "C", "C", "C", "C", "C", "C", "C", "C", "C", "C", "C", "C", "C", "C", "C", "C", "C", "C", "C", "C", "C", "C", "C", "C", "C", "C", "C", "C", "C", "C", "C", "C", "C", "C", "C", "C", "C", "C", "C", "C", "C", "C", "C", "C", "C", "C", "C", "C", "C", "C", "C", "C", "C", "C", "C", "C", "C", "C", "C", "C", "C", "C", "C", "C", "C", "C", "C", "C", "C", "C", "C", "C", "C", "C", "C", "C", "C", "C", "C", "C", "C", "C", "C", "C", "C", "C", "C", "C", "C", "C", "C", "C", "C", "C", "C", "C", "C", "C", "C", "C", "C", "C", "C", "C", "C", "C", "C", "C", "C", "C", "C", "C", "C", "C", "C", "C", "C", "C", "C", "C", "C", "C", "C", "C", "C", "C", "C", "C", "C", "C", "C", "C", "C", "C", "C", "C", "C", "C", "C", "C", "C", "C", "C", "O", "O", "O", "O", "O", "O", "O", "O", "O", "Dy", "Dy", "Dy", "Dy", "Dy", "Dy", "Dy", "Dy", "Dy", "Dy", "Dy", "Dy", "Dy", "Dy", "Dy", "Dy"], "cartesian_positions_angstrom": [[1.275, 5.822, -16.66], [-0.616, 2.538, -16.658], [3.174, 2.539, -16.66], [-2.499, 5.813, -16.61], [3.343, 4.847, -13.339], [-0.829, 4.835, -13.34], [1.27, 1.227, -13.337], [5.039, 1.455, -13.308], [-1.264, 6.535, -12.023], [-2.516, 4.374, -12.025], [-3.765, 6.538, -12.025], [1.259, 6.473, -11.959], [-1.196, 2.218, -11.961], [3.717, 2.214, -11.96], [0.092, 4.307, -11.778], [2.429, 4.306, -11.779], [1.254, 2.29, -11.776], [-1.255, 6.544, -10.601], [5.038, 4.363, -10.602], [0.002, 0.003, -10.602], [1.26, 6.521, -10.572], [-1.238, 2.194, -10.572], [3.759, 2.192, -10.571], [0.024, 4.35, -10.448], [2.498, 4.348, -10.449], [1.261, 2.207, -10.446], [3.775, 0.725, -10.063], [6.3, 0.725, -10.064], [5.036, 2.914, -10.065], [-1.261, 5.091, -10.036], [1.26, 0.722, -10.036], [3.782, 5.093, -10.037], [1.262, 5.092, -9.947], [-0.001, 2.907, -9.948], [2.523, 2.906, -9.949], [3.774, 0.725, -8.502], [6.301, 0.726, -8.502], [5.037, 2.914, -8.502], [-1.266, 5.094, -8.486], [3.788, 5.094, -8.486], [1.261, 0.717, -8.486], [-0.007, 2.904, -8.447], [1.261, 5.098, -8.445], [2.528, 2.904, -8.446], [5.037, 1.455, -7.992], [0.001, 1.448, -7.96], [2.522, 1.448, -7.96], [-0.004, 5.821, -7.96], [2.526, 5.821, -7.96], [-1.264, 3.637, -7.96], [-2.515, 5.815, -7.958], [3.786, 3.638, -7.96], [1.26, 3.634, -7.937], [5.038, 1.455, -6.436], [2.519, 1.449, -6.421], [0.002, 1.45, -6.42], [2.525, 5.818, -6.42], [1.261, 3.634, -6.409], [-0.004, 5.819, -6.421], [-2.516, 5.814, -6.415], [3.785, 3.639, -6.421], [-1.263, 3.639, -6.42], [3.78, 2.18, -5.914], [6.295, 2.18, -5.913], [2.523, 4.363, -5.906], [5.037, 0.003, -5.914], [1.261, 2.177, -5.904], [-0.001, 4.364, -5.904], [-3.773, 6.543, -5.902], [-2.516, 4.363, -5.902], [-1.258, 6.542, -5.901], [3.78, 2.18, -4.37], [6.296, 2.18, -4.37], [0.002, 4.36, -4.366], [2.519, 4.361, -4.369], [1.26, 2.18, -4.366], [-3.775, 6.542, -4.364], [-1.257, 6.542, -4.363], [1.261, 6.542, -4.371], [5.037, 4.359, -4.367], [5.038, 2.907, -3.853], [3.778, 5.087, -3.854], [6.295, 0.727, -3.855], [0.001, 2.908, -3.852], [-1.258, 5.087, -3.853], [1.26, 0.726, -3.852], [2.52, 2.908, -3.854], [1.261, 5.088, -3.854], [3.78, 0.726, -3.854], [5.036, 2.907, -2.313], [3.777, 5.088, -2.313], [6.294, 0.727, -2.313], [0.0, 2.907, -2.313], [-1.259, 5.088, -2.313], [1.259, 0.727, -2.313], [2.518, 2.907, -2.313], [1.259, 5.088, -2.313], [3.777, 0.727, -2.313], [-1.259, 3.634, -1.799], [-2.518, 5.814, -1.799], [0.0, 1.454, -1.799], [1.259, 3.634, -1.799], [0.0, 5.814, -1.799], [2.518, 1.454, -1.799], [3.777, 3.634, -1.799], [2.518, 5.814, -1.799], [5.036, 1.454, -1.799], [-1.259, 3.634, -0.257], [-2.518, 5.814, -0.257], [0.0, 1.454, -0.257], [1.259, 3.634, -0.257], [0.0, 5.814, -0.257], [2.518, 1.454, -0.257], [3.777, 3.634, -0.257], [2.518, 5.814, -0.257], [5.036, 1.454, -0.257], [0.0, 4.361, 0.257], [-1.259, 6.541, 0.257], [1.259, 2.18, 0.257], [2.518, 4.361, 0.257], [1.259, 6.541, 0.257], [3.777, 2.18, 0.257], [5.036, 4.361, 0.257], [0.0, 0.0, 0.257], [-1.259, 2.18, 0.257], [0.0, 4.361, 1.799], [-1.259, 6.541, 1.799], [1.259, 2.18, 1.799], [2.518, 4.361, 1.799], [1.259, 6.541, 1.799], [3.777, 2.18, 1.799], [5.036, 4.361, 1.799], [0.0, 0.0, 1.799], [-1.259, 2.18, 1.799], [1.259, 5.088, 2.313], [3.777, 0.727, 2.313], [2.518, 2.907, 2.313], [3.777, 5.088, 2.313], [6.294, 0.727, 2.313], [5.036, 2.907, 2.313], [-1.259, 5.088, 2.313], [1.259, 0.727, 2.313], [0.0, 2.907, 2.313], [1.259, 5.087, 3.851], [3.777, 0.726, 3.854], [2.518, 2.908, 3.852], [3.775, 5.088, 3.852], [6.294, 0.726, 3.852], [5.036, 2.905, 3.853], [-1.258, 5.088, 3.855], [1.258, 0.726, 3.854], [-0.0, 2.907, 3.853], [3.777, 3.634, 4.361], [0.003, 5.813, 4.368], [1.259, 3.634, 4.362], [-1.259, 3.632, 4.368], [2.517, 1.454, 4.366], [2.517, 5.814, 4.366], [-2.52, 5.813, 4.366], [-0.002, 1.454, 4.37], [5.038, 1.453, 4.371], [3.774, 3.634, 5.898], [2.517, 5.814, 5.902], [0.003, 5.812, 5.906], [1.259, 3.635, 5.899], [2.517, 1.457, 5.905], [-2.522, 5.812, 5.904], [-1.26, 3.632, 5.911], [-0.002, 1.456, 5.914], [5.037, 1.454, 5.914], [2.517, -0.001, 6.408], [2.517, 4.361, 6.416], [0.004, 4.357, 6.42], [3.771, 6.539, 6.42], [3.777, 2.186, 6.419], [1.264, 6.538, 6.422], [5.028, 4.356, 6.418], [1.259, 2.188, 6.419], [-1.26, 2.181, 6.435], [2.517, 0.0, 7.935], [7.546, -0.004, 7.959], [2.517, 4.362, 7.957], [3.776, 2.186, 7.959], [5.042, -0.003, 7.962], [0.005, 4.355, 7.96], [1.258, 2.188, 7.958], [5.03, 4.356, 7.958], [6.294, 2.181, 7.991], [3.783, 0.73, 8.445], [-1.259, 5.079, 8.444], [1.25, 0.731, 8.443], [2.517, 2.92, 8.485], [1.268, 5.081, 8.487], [3.766, 5.08, 8.484], [5.03, 2.908, 8.502], [0.004, 2.909, 8.502], [6.295, 0.722, 8.501], [3.781, 0.729, 9.948], [-1.259, 5.082, 9.945], [1.252, 0.73, 9.945], [2.516, 2.914, 10.035], [3.771, 5.084, 10.034], [1.263, 5.085, 10.036], [0.002, 2.909, 10.065], [5.031, 2.91, 10.065], [6.292, 0.722, 10.064], [-0.023, 5.826, 10.445], [-2.496, 5.826, 10.442], [2.517, 1.427, 10.444], [0.017, 1.442, 10.567], [-1.26, 3.656, 10.568], [5.016, 1.442, 10.568], [2.518, 5.816, 10.598], [1.256, 3.634, 10.602], [3.777, 3.633, 10.599], [-0.093, 5.864, 11.778], [-2.424, 5.865, 11.775], [2.515, 1.345, 11.777], [0.061, 1.417, 11.957], [4.973, 1.416, 11.959], [-1.261, 3.704, 11.958], [2.519, 5.809, 12.024], [3.771, 3.635, 12.024], [1.264, 3.636, 12.027], [-1.257, 2.182, 13.304], [0.838, 5.343, 13.335], [4.212, 5.332, 13.334], [2.523, 2.412, 13.334], [2.54, 4.366, 16.606], [0.644, 1.102, 16.66], [-1.239, 4.359, 16.661], [4.435, 1.103, 16.664], [-1.236, 2.186, 19.437], [-3.122, 5.456, 19.43], [2.537, 2.179, 19.43], [0.646, 5.455, 19.431], [4.425, 1.096, 22.268], [2.533, 4.364, 22.275], [0.652, 1.1, 22.276], [-1.235, 4.365, 22.276]]}, "structure_relaxed_in_r2scan": {"lattice_angstrom": [[7.553, 0.0, 0.0], [-3.777, 6.541, 0.0], [-0.674, -0.338, 41.55]], "species": ["Dy", "Dy", "Dy", "Dy", "Dy", "Dy", "Dy", "Dy", "O", "O", "O", "O", "O", "O", "O", "O", "O", "C", "C", "C", "C", "C", "C", "C", "C", "C", "C", "C", "C", "C", "C", "C", "C", "C", "C", "C", "C", "C", "C", "C", "C", "C", "C", "C", "C", "C", "C", "C", "C", "C", "C", "C", "C", "C", "C", "C", "C", "C", "C", "C", "C", "C", "C", "C", "C", "C", "C", "C", "C", "C", "C", "C", "C", "C", "C", "C", "C", "C", "C", "C", "C", "C", "C", "C", "C", "C", "C", "C", "C", "C", "C", "C", "C", "C", "C", "C", "C", "C", "C", "C", "C", "C", "C", "C", "C", "C", "C", "C", "C", "C", "C", "C", "C", "C", "C", "C", "C", "C", "C", "C", "C", "C", "C", "C", "C", "C", "C", "C", "C", "C", "C", "C", "C", "C", "C", "C", "C", "C", "C", "C", "C", "C", "C", "C", "C", "C", "C", "C", "C", "C", "C", "C", "C", "C", "C", "C", "C", "C", "C", "C", "C", "C", "C", "C", "C", "C", "C", "C", "C", "C", "C", "C", "C", "C", "C", "C", "C", "C", "C", "C", "C", "C", "C", "C", "C", "C", "C", "C", "C", "C", "C", "C", "C", "C", "C", "C", "C", "C", "C", "C", "C", "C", "C", "C", "C", "C", "C", "C", "C", "C", "C", "C", "C", "C", "C", "O", "O", "O", "O", "O", "O", "O", "O", "O", "Dy", "Dy", "Dy", "Dy", "Dy", "Dy", "Dy", "Dy", "Dy", "Dy", "Dy", "Dy", "Dy", "Dy", "Dy", "Dy"], "cartesian_positions_angstrom": [[1.285, 5.799, -16.698], [-0.605, 2.512, -16.698], [3.185, 2.518, -16.699], [-2.491, 5.789, -16.718], [3.336, 4.843, -13.364], [-0.828, 4.829, -13.369], [1.268, 1.232, -13.365], [5.036, 1.454, -13.31], [-1.259, 6.539, -12.037], [-2.521, 4.36, -12.037], [-3.775, 6.544, -12.037], [1.258, 6.463, -11.962], [-1.194, 2.224, -11.961], [3.705, 2.223, -11.968], [0.088, 4.315, -11.79], [2.425, 4.31, -11.79], [1.253, 2.287, -11.791], [-1.268, 6.547, -10.606], [5.024, 4.363, -10.606], [-0.011, 0.006, -10.605], [1.248, 6.528, -10.581], [-1.255, 2.196, -10.581], [3.746, 2.195, -10.584], [0.009, 4.356, -10.467], [2.485, 4.354, -10.464], [1.249, 2.21, -10.466], [3.769, 0.726, -10.071], [6.296, 0.726, -10.066], [5.03, 2.912, -10.068], [-1.27, 5.092, -10.043], [1.255, 0.721, -10.044], [3.779, 5.092, -10.044], [1.256, 5.095, -9.954], [-0.008, 2.905, -9.957], [2.519, 2.906, -9.956], [3.77, 0.724, -8.509], [6.293, 0.728, -8.506], [5.033, 2.911, -8.506], [-1.269, 5.096, -8.489], [3.782, 5.092, -8.487], [1.259, 0.718, -8.49], [-0.011, 2.905, -8.451], [1.256, 5.098, -8.449], [2.521, 2.906, -8.45], [5.031, 1.453, -7.994], [-0.002, 1.445, -7.967], [2.522, 1.448, -7.965], [-0.006, 5.82, -7.962], [2.522, 5.823, -7.963], [-1.268, 3.638, -7.964], [-2.518, 5.815, -7.961], [3.784, 3.633, -7.963], [1.256, 3.636, -7.94], [5.038, 1.454, -6.439], [2.515, 1.448, -6.424], [-0.002, 1.445, -6.426], [2.521, 5.821, -6.422], [1.262, 3.634, -6.413], [-0.006, 5.818, -6.422], [-2.516, 5.816, -6.418], [3.783, 3.634, -6.422], [-1.268, 3.639, -6.423], [3.778, 2.176, -5.917], [6.296, 2.181, -5.916], [2.523, 4.364, -5.909], [5.033, 0.003, -5.916], [1.256, 2.178, -5.908], [-0.001, 4.36, -5.911], [-3.774, 6.54, -5.905], [-2.52, 4.364, -5.905], [-1.259, 6.542, -5.904], [3.779, 2.18, -4.373], [6.292, 2.18, -4.371], [-0.001, 4.364, -4.369], [2.517, 4.36, -4.368], [1.258, 2.181, -4.368], [-3.774, 6.541, -4.365], [-1.26, 6.54, -4.365], [1.256, 6.542, -4.373], [5.033, 4.364, -4.367], [5.035, 2.908, -3.855], [3.773, 5.087, -3.852], [6.292, 0.725, -3.856], [-0.002, 2.908, -3.857], [-1.26, 5.087, -3.853], [1.26, 0.73, -3.852], [2.519, 2.905, -3.857], [1.259, 5.091, -3.855], [3.776, 0.727, -3.855], [5.036, 2.907, -2.313], [3.777, 5.088, -2.313], [6.294, 0.727, -2.313], [0.0, 2.907, -2.313], [-1.259, 5.088, -2.313], [1.259, 0.727, -2.313], [2.518, 2.907, -2.313], [1.259, 5.088, -2.313], [3.777, 0.727, -2.313], [-1.259, 3.634, -1.799], [-2.518, 5.814, -1.799], [0.0, 1.454, -1.799], [1.259, 3.634, -1.799], [0.0, 5.814, -1.799], [2.518, 1.454, -1.799], [3.777, 3.634, -1.799], [2.518, 5.814, -1.799], [5.036, 1.454, -1.799], [-1.259, 3.634, -0.257], [-2.518, 5.814, -0.257], [0.0, 1.454, -0.257], [1.259, 3.634, -0.257], [0.0, 5.814, -0.257], [2.518, 1.454, -0.257], [3.777, 3.634, -0.257], [2.518, 5.814, -0.257], [5.036, 1.454, -0.257], [0.0, 4.361, 0.257], [-1.259, 6.541, 0.257], [1.259, 2.18, 0.257], [2.518, 4.361, 0.257], [1.259, 6.541, 0.257], [3.777, 2.18, 0.257], [5.036, 4.361, 0.257], [0.0, 0.0, 0.257], [-1.259, 2.18, 0.257], [0.0, 4.361, 1.799], [-1.259, 6.541, 1.799], [1.259, 2.18, 1.799], [2.518, 4.361, 1.799], [1.259, 6.541, 1.799], [3.777, 2.18, 1.799], [5.036, 4.361, 1.799], [0.0, 0.0, 1.799], [-1.259, 2.18, 1.799], [1.259, 5.088, 2.313], [3.777, 0.727, 2.313], [2.518, 2.907, 2.313], [3.777, 5.088, 2.313], [6.294, 0.727, 2.313], [5.036, 2.907, 2.313], [-1.259, 5.088, 2.313], [1.259, 0.727, 2.313], [0.0, 2.907, 2.313], [1.258, 5.087, 3.852], [3.778, 0.724, 3.857], [2.517, 2.904, 3.852], [3.777, 5.085, 3.853], [6.293, 0.724, 3.856], [5.036, 2.906, 3.856], [-1.26, 5.084, 3.856], [1.257, 0.727, 3.856], [0.001, 2.906, 3.856], [3.775, 3.632, 4.366], [0.0, 5.811, 4.368], [1.261, 3.634, 4.368], [-1.258, 3.632, 4.372], [2.518, 1.453, 4.367], [2.519, 5.81, 4.366], [-2.519, 5.813, 4.366], [-0.002, 1.452, 4.372], [5.036, 1.453, 4.371], [3.771, 3.632, 5.905], [2.518, 5.811, 5.905], [0.002, 5.81, 5.91], [1.26, 3.635, 5.906], [2.515, 1.453, 5.909], [-2.522, 5.811, 5.907], [-1.263, 3.628, 5.917], [-0.001, 1.453, 5.916], [5.039, 1.452, 5.916], [2.517, -0.004, 6.41], [2.517, 4.36, 6.42], [0.003, 4.352, 6.422], [3.77, 6.537, 6.423], [3.777, 2.183, 6.419], [1.266, 6.536, 6.423], [5.026, 4.354, 6.421], [1.258, 2.188, 6.423], [-1.257, 2.177, 6.442], [2.517, -0.0, 7.937], [7.547, -0.004, 7.964], [2.521, 4.358, 7.962], [3.775, 2.187, 7.961], [5.042, -0.003, 7.965], [0.005, 4.354, 7.964], [1.259, 2.185, 7.963], [5.029, 4.352, 7.962], [6.296, 2.18, 7.996], [3.785, 0.73, 8.451], [-1.258, 5.077, 8.448], [1.253, 0.729, 8.449], [2.518, 2.915, 8.491], [1.272, 5.079, 8.488], [3.771, 5.08, 8.49], [5.033, 2.904, 8.503], [0.009, 2.906, 8.504], [6.298, 0.721, 8.505], [3.784, 0.726, 9.956], [-1.257, 5.081, 9.954], [1.256, 0.726, 9.955], [2.52, 2.914, 10.047], [3.772, 5.081, 10.044], [1.272, 5.081, 10.042], [0.006, 2.906, 10.067], [5.035, 2.907, 10.065], [6.297, 0.718, 10.069], [-0.008, 5.817, 10.468], [-2.486, 5.82, 10.466], [2.527, 1.422, 10.465], [0.027, 1.437, 10.579], [-1.247, 3.646, 10.577], [5.03, 1.436, 10.578], [2.528, 5.811, 10.608], [1.263, 3.627, 10.606], [3.79, 3.626, 10.606], [-0.086, 5.862, 11.791], [-2.42, 5.865, 11.791], [2.521, 1.346, 11.791], [0.071, 1.412, 11.963], [4.974, 1.413, 11.959], [-1.259, 3.708, 11.958], [2.523, 5.81, 12.038], [3.78, 3.632, 12.038], [1.263, 3.633, 12.038], [-1.253, 2.178, 13.308], [0.832, 5.341, 13.368], [4.223, 5.336, 13.364], [2.523, 2.4, 13.365], [2.489, 4.364, 16.66], [0.593, 1.096, 16.632], [-1.287, 4.358, 16.632], [4.382, 1.101, 16.633], [-1.283, 2.186, 19.361], [-3.171, 5.453, 19.358], [2.497, 2.184, 19.376], [0.608, 5.453, 19.377], [4.39, 1.089, 22.135], [2.501, 4.363, 22.138], [0.61, 1.09, 22.121], [-1.28, 4.363, 22.121]]}}, {"contact_face": "(0001)", "contact_strains_percent": [5.9, 5.9], "area_angstrom2": 38.4, "formula": "C140Dy18O14", "electron_barrier_eV": 4.26, "hole_barrier_eV": 1.04, "interface_energy_J_per_m2": -6.49, "k_mesh": [6, 6, 1], "largest_force_eV_per_angstrom": 0.1, "relaxation_settled": true, "thickest_mixed_layer_angstrom": 0.0, "contact_atoms": 18, "contact_atoms_over_3.6_angstrom_from_the_semiconductors": 12, "structure_from_the_learned_potential": {"lattice_angstrom": [[-1.259, 6.541, 0.0], [-5.035, -4.361, 0.0], [1.296, -2.214, 39.449]], "species": ["Dy", "Dy", "Dy", "Dy", "Dy", "Dy", "O", "O", "O", "O", "O", "O", "O", "C", "C", "C", "C", "C", "C", "C", "C", "C", "C", "C", "C", "C", "C", "C", "C", "C", "C", "C", "C", "C", "C", "C", "C", "C", "C", "C", "C", "C", "C", "C", "C", "C", "C", "C", "C", "C", "C", "C", "C", "C", "C", "C", "C", "C", "C", "C", "C", "C", "C", "C", "C", "C", "C", "C", "C", "C", "C", "C", "C", "C", "C", "C", "C", "C", "C", "C", "C", "C", "C", "C", "C", "C", "C", "C", "C", "C", "C", "C", "C", "C", "C", "C", "C", "C", "C", "C", "C", "C", "C", "C", "C", "C", "C", "C", "C", "C", "C", "C", "C", "C", "C", "C", "C", "C", "C", "C", "C", "C", "C", "C", "C", "C", "C", "C", "C", "C", "C", "C", "C", "C", "C", "C", "C", "C", "C", "C", "C", "C", "C", "C", "C", "C", "C", "C", "C", "C", "C", "C", "C", "O", "O", "O", "O", "O", "O", "O", "Dy", "Dy", "Dy", "Dy", "Dy", "Dy", "Dy", "Dy", "Dy", "Dy", "Dy", "Dy"], "cartesian_positions_angstrom": [[-4.193, 0.046, -14.541], [-2.912, 3.668, -14.539], [-0.412, 0.751, -14.535], [-1.866, -0.498, -11.245], [-1.153, 3.021, -11.244], [-4.549, 1.871, -11.243], [-1.259, 5.09, -10.076], [-3.709, 0.65, -9.876], [-2.624, 2.892, -9.876], [-1.222, 0.832, -9.876], [-2.556, -1.539, -9.777], [-4.939, -1.443, -9.778], [-5.094, 2.99, -9.774], [-1.257, 5.09, -8.59], [-3.753, 0.707, -8.494], [-2.547, 2.905, -8.493], [-1.247, 0.764, -8.493], [-2.523, -1.469, -8.437], [-5.012, -1.446, -8.436], [-5.048, 2.927, -8.434], [-1.246, -0.717, -8.0], [-5.036, 1.445, -8.002], [-1.266, 3.643, -7.999], [-2.515, 1.458, -7.963], [-3.779, 3.633, -7.915], [-3.768, -0.722, -7.915], [-5.037, -2.898, -7.914], [-5.038, 1.444, -6.441], [-1.245, -0.722, -6.439], [-1.266, 3.646, -6.439], [-2.517, 1.456, -6.425], [-5.038, -2.902, -6.402], [-3.775, 3.63, -6.402], [-3.77, -0.721, -6.403], [-1.256, 6.539, -5.907], [-5.039, 0.002, -5.91], [-2.514, 4.366, -5.908], [-2.509, 0.005, -5.907], [-1.262, 2.188, -5.905], [-3.777, 2.176, -5.905], [-3.774, -2.177, -5.89], [-1.262, 2.187, -4.364], [-2.51, 0.002, -4.366], [-5.038, 0.001, -4.368], [-3.779, 2.177, -4.365], [-2.515, 4.366, -4.365], [-3.777, -2.179, -4.36], [0.001, 0.0, -4.364], [-5.037, -1.451, -3.85], [-1.256, 5.091, -3.85], [-3.775, 0.726, -3.853], [-5.036, 2.907, -3.85], [-1.258, 0.73, -3.854], [-2.519, 2.909, -3.854], [-2.516, -1.451, -3.85], [-5.036, -1.454, -2.313], [-1.259, 5.088, -2.313], [-3.777, 0.727, -2.313], [-5.036, 2.907, -2.313], [-1.259, 0.727, -2.313], [-2.518, 2.907, -2.313], [-2.518, -1.454, -2.313], [-3.777, -0.727, -1.799], [-5.036, 1.454, -1.799], [-2.518, 1.454, -1.799], [-3.777, 3.634, -1.799], [-5.036, -2.907, -1.799], [-1.259, 3.634, -1.799], [-1.259, -0.727, -1.799], [-3.777, -0.727, -0.257], [-5.036, 1.454, -0.257], [-2.518, 1.454, -0.257], [-3.777, 3.634, -0.257], [-5.036, -2.907, -0.257], [-1.259, 3.634, -0.257], [-1.259, -0.727, -0.257], [-2.518, 0.0, 0.257], [-3.777, 2.18, 0.257], [-1.259, 2.18, 0.257], [-2.518, 4.361, 0.257], [-3.777, -2.18, 0.257], [-5.036, 0.0, 0.257], [-1.259, 6.541, 0.257], [-2.518, 0.0, 1.799], [-3.777, 2.18, 1.799], [-1.259, 2.18, 1.799], [-2.518, 4.361, 1.799], [-3.777, -2.18, 1.799], [-5.036, 0.0, 1.799], [-1.259, 6.541, 1.799], [-1.259, 0.727, 2.313], [-2.518, 2.907, 2.313], [-5.036, -1.454, 2.313], [-1.259, 5.088, 2.313], [-2.518, -1.454, 2.313], [-3.777, 0.727, 2.313], [-5.036, 2.907, 2.313], [-1.257, 0.728, 3.851], [-2.517, 2.909, 3.851], [-5.036, -1.453, 3.852], [-1.26, 5.087, 3.852], [-2.518, -1.453, 3.852], [-3.776, 0.725, 3.851], [-5.034, 2.91, 3.852], [-5.034, -2.906, 4.367], [-5.035, 1.454, 4.364], [-2.517, 1.454, 4.362], [-3.774, 3.636, 4.365], [-1.26, -0.726, 4.364], [-1.26, 3.632, 4.367], [-3.777, -0.726, 4.363], [-5.038, 1.454, 5.904], [-2.515, 1.454, 5.903], [-1.26, -0.726, 5.903], [-1.26, 3.633, 5.907], [-5.035, -2.907, 5.908], [-3.774, 3.637, 5.905], [-3.778, -0.725, 5.905], [-3.776, 2.18, 6.413], [-0.003, -0.002, 6.419], [-5.042, 0.001, 6.421], [-2.515, 0.0, 6.418], [-2.517, 4.365, 6.419], [-1.255, 2.177, 6.42], [-3.774, -2.176, 6.42], [-3.778, 2.179, 7.942], [-0.006, -0.003, 7.959], [-5.042, -0.002, 7.963], [-3.773, -2.176, 7.96], [-2.521, 4.363, 7.96], [-2.514, -0.002, 7.96], [-1.254, 2.172, 7.96], [-5.038, 2.911, 8.454], [-3.779, 0.722, 8.459], [-2.513, 2.903, 8.458], [-5.034, -1.456, 8.48], [-2.514, -1.442, 8.492], [-1.255, 0.715, 8.494], [-1.272, 5.087, 8.494], [-5.034, 2.907, 9.964], [-2.517, 2.898, 9.969], [-3.784, 0.727, 9.973], [-5.034, -1.453, 10.02], [-2.518, -1.441, 10.053], [-1.254, 0.719, 10.055], [-1.27, 5.081, 10.054], [-3.768, 3.615, 10.481], [-5.028, 1.471, 10.487], [-2.542, 1.45, 10.494], [-5.004, -2.901, 10.542], [-3.799, -0.703, 10.55], [-1.271, 3.601, 10.546], [-1.259, -0.73, 10.641], [-3.727, 3.545, 11.823], [-5.001, 1.544, 11.828], [-2.611, 1.441, 11.839], [-4.932, -2.891, 11.926], [-1.294, 3.531, 11.932], [-3.845, -0.646, 11.941], [-1.26, -0.733, 12.132], [-5.64, 0.482, 13.297], [-2.972, -1.872, 13.296], [-1.359, 1.326, 13.3], [-4.586, -3.635, 16.595], [-3.301, -0.025, 16.6], [-2.04, 3.648, 16.604], [-2.893, -2.186, 19.355], [-5.409, 0.723, 19.353], [-1.632, 1.448, 19.354], [-4.577, -3.634, 22.162], [-2.051, 3.636, 22.161], [-3.313, -0.003, 22.162]]}, "structure_relaxed_in_r2scan": {"lattice_angstrom": [[-1.259, 6.541, 0.0], [-5.035, -4.361, 0.0], [1.468, -2.234, 39.358]], "species": ["Dy", "Dy", "Dy", "Dy", "Dy", "Dy", "O", "O", "O", "O", "O", "O", "O", "C", "C", "C", "C", "C", "C", "C", "C", "C", "C", "C", "C", "C", "C", "C", "C", "C", "C", "C", "C", "C", "C", "C", "C", "C", "C", "C", "C", "C", "C", "C", "C", "C", "C", "C", "C", "C", "C", "C", "C", "C", "C", "C", "C", "C", "C", "C", "C", "C", "C", "C", "C", "C", "C", "C", "C", "C", "C", "C", "C", "C", "C", "C", "C", "C", "C", "C", "C", "C", "C", "C", "C", "C", "C", "C", "C", "C", "C", "C", "C", "C", "C", "C", "C", "C", "C", "C", "C", "C", "C", "C", "C", "C", "C", "C", "C", "C", "C", "C", "C", "C", "C", "C", "C", "C", "C", "C", "C", "C", "C", "C", "C", "C", "C", "C", "C", "C", "C", "C", "C", "C", "C", "C", "C", "C", "C", "C", "C", "C", "C", "C", "C", "C", "C", "C", "C", "C", "C", "C", "C", "O", "O", "O", "O", "O", "O", "O", "Dy", "Dy", "Dy", "Dy", "Dy", "Dy", "Dy", "Dy", "Dy", "Dy", "Dy", "Dy"], "cartesian_positions_angstrom": [[-4.29, 0.049, -14.603], [-3.0, 3.668, -14.586], [-0.519, 0.737, -14.6], [-1.905, -0.511, -11.27], [-1.132, 2.996, -11.27], [-4.575, 1.875, -11.272], [-1.259, 5.087, -10.071], [-3.707, 0.638, -9.909], [-2.626, 2.891, -9.897], [-1.214, 0.827, -9.903], [-2.555, -1.555, -9.782], [-4.935, -1.437, -9.785], [-5.099, 2.988, -9.782], [-1.253, 5.08, -8.589], [-3.748, 0.695, -8.517], [-2.539, 2.891, -8.513], [-1.239, 0.748, -8.515], [-2.515, -1.484, -8.448], [-5.006, -1.462, -8.449], [-5.04, 2.913, -8.448], [-1.246, -0.722, -8.004], [-5.036, 1.441, -8.005], [-1.267, 3.641, -8.004], [-2.517, 1.451, -7.98], [-3.776, 3.627, -7.92], [-3.77, -0.727, -7.925], [-5.037, -2.904, -7.921], [-5.035, 1.439, -6.443], [-1.246, -0.724, -6.442], [-1.265, 3.641, -6.442], [-2.515, 1.452, -6.434], [-5.039, -2.909, -6.407], [-3.774, 3.627, -6.408], [-3.77, -0.724, -6.41], [-1.254, 6.536, -5.912], [-5.038, -0.001, -5.912], [-2.516, 4.365, -5.912], [-2.511, 0.002, -5.913], [-1.262, 2.186, -5.912], [-3.776, 2.173, -5.911], [-3.776, -2.18, -5.895], [-1.262, 2.185, -4.369], [-2.512, 0.0, -4.371], [-5.037, 0.002, -4.369], [-3.78, 2.176, -4.369], [-2.516, 4.363, -4.37], [-3.777, -2.18, -4.363], [-0.0, -0.004, -4.369], [-5.036, -1.452, -3.854], [-1.259, 5.086, -3.852], [-3.774, 0.726, -3.856], [-5.037, 2.906, -3.853], [-1.258, 0.729, -3.855], [-2.519, 2.907, -3.856], [-2.516, -1.453, -3.854], [-5.036, -1.454, -2.313], [-1.259, 5.088, -2.313], [-3.777, 0.727, -2.313], [-5.036, 2.907, -2.313], [-1.259, 0.727, -2.313], [-2.518, 2.907, -2.313], [-2.518, -1.454, -2.313], [-3.777, -0.727, -1.799], [-5.036, 1.454, -1.799], [-2.518, 1.454, -1.799], [-3.777, 3.634, -1.799], [-5.036, -2.907, -1.799], [-1.259, 3.634, -1.799], [-1.259, -0.727, -1.799], [-3.777, -0.727, -0.257], [-5.036, 1.454, -0.257], [-2.518, 1.454, -0.257], [-3.777, 3.634, -0.257], [-5.036, -2.907, -0.257], [-1.259, 3.634, -0.257], [-1.259, -0.727, -0.257], [-2.518, 0.0, 0.257], [-3.777, 2.18, 0.257], [-1.259, 2.18, 0.257], [-2.518, 4.361, 0.257], [-3.777, -2.18, 0.257], [-5.036, 0.0, 0.257], [-1.259, 6.541, 0.257], [-2.518, 0.0, 1.799], [-3.777, 2.18, 1.799], [-1.259, 2.18, 1.799], [-2.518, 4.361, 1.799], [-3.777, -2.18, 1.799], [-5.036, 0.0, 1.799], [-1.259, 6.541, 1.799], [-1.259, 0.727, 2.313], [-2.518, 2.907, 2.313], [-5.036, -1.454, 2.313], [-1.259, 5.088, 2.313], [-2.518, -1.454, 2.313], [-3.777, 0.727, 2.313], [-5.036, 2.907, 2.313], [-1.26, 0.727, 3.854], [-2.518, 2.906, 3.854], [-5.036, -1.455, 3.854], [-1.26, 5.086, 3.854], [-2.518, -1.455, 3.854], [-3.777, 0.726, 3.854], [-5.035, 2.906, 3.854], [-5.034, -2.908, 4.368], [-5.036, 1.452, 4.368], [-2.518, 1.452, 4.368], [-3.776, 3.634, 4.368], [-1.26, -0.728, 4.366], [-1.259, 3.632, 4.369], [-3.777, -0.727, 4.368], [-5.036, 1.451, 5.909], [-2.515, 1.451, 5.909], [-1.259, -0.73, 5.906], [-1.26, 3.632, 5.911], [-5.035, -2.91, 5.911], [-3.778, 3.633, 5.909], [-3.776, -0.727, 5.91], [-3.775, 2.178, 6.42], [-0.002, -0.006, 6.423], [-5.04, -0.003, 6.425], [-2.514, -0.002, 6.424], [-2.52, 4.362, 6.423], [-1.256, 2.176, 6.427], [-3.776, -2.177, 6.426], [-3.777, 2.177, 7.951], [-0.002, -0.006, 7.965], [-5.042, -0.005, 7.967], [-3.776, -2.175, 7.968], [-2.52, 4.361, 7.967], [-2.514, -0.002, 7.967], [-1.253, 2.174, 7.969], [-5.038, 2.913, 8.463], [-3.782, 0.721, 8.465], [-2.514, 2.904, 8.465], [-5.037, -1.454, 8.49], [-2.516, -1.443, 8.499], [-1.252, 0.718, 8.498], [-1.27, 5.084, 8.498], [-5.034, 2.911, 9.974], [-2.514, 2.9, 9.979], [-3.782, 0.723, 9.98], [-5.034, -1.456, 10.035], [-2.516, -1.442, 10.062], [-1.249, 0.717, 10.059], [-1.271, 5.08, 10.06], [-3.771, 3.626, 10.502], [-5.036, 1.481, 10.502], [-2.546, 1.457, 10.506], [-5.012, -2.896, 10.567], [-3.804, -0.699, 10.574], [-1.275, 3.609, 10.572], [-1.262, -0.722, 10.645], [-3.714, 3.55, 11.836], [-4.999, 1.554, 11.836], [-2.614, 1.433, 11.842], [-4.925, -2.894, 11.949], [-1.303, 3.531, 11.96], [-3.844, -0.642, 11.968], [-1.254, -0.73, 12.126], [-5.62, 0.498, 13.326], [-2.949, -1.869, 13.329], [-1.375, 1.364, 13.324], [-4.612, -3.618, 16.651], [-3.325, -0.002, 16.666], [-2.061, 3.673, 16.664], [-2.871, -2.184, 19.373], [-5.386, 0.725, 19.371], [-1.626, 1.459, 19.372], [-4.531, -3.64, 22.051], [-2.029, 3.634, 22.052], [-3.285, 0.004, 22.05]]}}], "notes_on_the_results": {"notes": ["a thin film of so reactive a metal may not keep the strain whose energy is taken out of the interface energy, and that strain energy is worth about 0.2 J/m², or 3% of the interface energy", "the bulk lattices, and any relaxation that isn't's, with its printed forces, are from older builds, which hold a lanthanide's 4f shell in the core by other PAW files: pslibrary's, with an added f projector"]}, "run_times": ["structure search with the learned potential PET-MAD, 2 runs (172 to 240 atoms): 1,106 to 1,903 s each on 16 vCPUs (AMD EPYC).", "r²SCAN relaxation in our DFT code, 2 runs (172 to 240 atoms): 151 to 276 s each on 16 vCPUs (AMD EPYC).", "r²SCAN single point of a contact's cell in our DFT code, 2 runs (172 to 240 atoms): 118 to 125 s each on 16 vCPUs (AMD EPYC, Intel Xeon).", "r²SCAN single point of the bulk semiconductor in our DFT code (2 atoms): 3 s on 16 vCPUs (AMD EPYC).", "r²SCAN single points of the bulk references in our DFT code, 3 runs (2 atoms): 3 to 8 s each on 8 vCPUs (AMD EPYC, Intel Xeon).", "r²SCAN relaxation of the bulk contact, strained and unstrained, in our DFT code, 2 runs (2 atoms): 11 s each on 4 vCPUs (AMD EPYC)."]}